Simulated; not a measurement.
{"formula": "NbO(AsO4)", "space_group": "P4/n", "property": "point defect", "of": {"defect": "W on Nb's site"}, "method": {"name": "HSE06 supercell at one k-point, with the atoms held where r²SCAN left them after a search in PBEsol, and corrected for its size", "program": "VASP 6.6.1, with our DFT code for the band gap and the permittivities, and pydefect 0.10.1 for the correction"}, "notes": ["Charges from +1 to −1 were calculated, in a supercell of 84 atoms whose images lie 10.1 Å apart. There, at one mean-value k-point, away from Γ, VASP relaxed twelve defect structures with PBEsol, and then, with r²SCAN, the best at each charge that the defect held. A relaxation stops, often at its first step in the second functional, once it is predicted to gain under 4 meV more in the first or 8 meV in the second, and that gain is counted. One that runs out of steps may have up to 50 meV left. The size correction (after Kumagai and Oba) uses a static permittivity of 7.8 to 16.2 by axis.", "Each charge's spin was chosen at a k-point that splits degenerate levels, and in PBEsol unless another came close there, so a higher one may be the true one. Only the nearest neighbours are listed, so longer bonds may be left out.", "In such a compound of Nb, HSE06's gap may be too wide as well as too narrow, and the levels' depths err with it.", "Spin–orbit coupling is left out, though it is strong in the 5d shell of W, so any level or spin that involves that shell is less sure.", "The remaining notes are on the crystal's structure and ground state.", "In a wide-gap oxide of Ti, V, Nb, Ta, Mo or W, the gap in r²SCAN is typically 0 to 15% below the measured edge of absorption, by our tests."], "caution": "Some of these results are doubtful; see the notes after them.", "structure": {"origin_choice": 2, "cell": {"a": 6.569, "c": 4.083}, "sites": [["Nb", "2c", 0.25, 0.25, 0.2932], ["As", "2a", 0.25, 0.75, 0], ["O", "2c", 0.25, 0.25, 0.7257], ["O", "8g", 0.0464, 0.6974, 0.7675]], "relaxed_in": "r²SCAN", "starting_structure": "a calculated one, made by putting other elements into a structure from the Materials Project or the Crystallography Open Database and relaxing it with the learned potential PET-OMat"}, "values": {"host_band_gap_eV": 4.83, "stable_charges": [1, 0, -1], "transition_levels": [{"charges": "+1/0", "above_valence_band_eV": 3.57, "below_conduction_band_eV": 1.26}, {"charges": "0/-1", "above_valence_band_eV": 4.0, "below_conduction_band_eV": 0.84}]}, "ground_state": {"method": "r²SCAN", "program": "our DFT code", "energy_above_hull_meV_per_atom": 0, "magnetic_order": "none"}, "notes_on_the_results": {"notes": ["VASP then ran HSE06 on three of the defect's structures and on the perfect cell, with the atoms held. Those are the states that were stable in r²SCAN or might become so, with any other spin that lay lowest in PBEsol but that neither of the two could hold, and the hybrid hasn't tested any other charge. The valence-band top is the perfect cell's highest level, moved by r²SCAN's step from its k-point to the true top, and the gap of 4.8 eV is HSE06's by our DFT code.", "As the Fermi level rises through the gap, the defect's charge goes from +1 to 0, then −1. (+1/0) lies 3.57 eV above the valence-band top and 1.26 eV below the conduction-band bottom. (0/−1) lies 4.00 eV above the valence-band top and 0.84 eV below the conduction-band bottom.", "Counting from the valence-band top, the study from r²SCAN's energies, in the same gap, has (+1/0) at 3.59 eV; (0/−1) at 3.74 eV.", "At a charge of +1, it has 5 O at 1.73 to 1.93 Å, where Nb had 5 O at 1.77 to 1.99 Å. At a charge of 0, with one unpaired electron and 80% of the atoms' spin on one W, it has 5 O at 1.73 to 1.99 Å, where Nb had 5 O at 1.77 to 1.99 Å. At a charge of −1, it has 5 O at 1.72 to 2.01 Å, where Nb had 5 O at 1.77 to 1.99 Å.", "At a charge of 0, HSE06 leaves a force of 0.7 eV/Å, net of any in the perfect cell, on an atom, so that state might gain up to some tenths of an eV by relaxing.", "Where W has a partly filled d or f shell, its levels are less sure, since its structures and spins come from semilocal functionals, and a hybrid too can misplace such a shell. At a charge of −1 the extra electrons spread widely from each of the search's usual starting structures that settled in PBEsol, whose conduction band lies too low. So four distorted starting structures were relaxed again at a k-point where that band lies 0.44 eV higher. The lowest structure that kept those electrons localised was relaxed in r²SCAN at the usual k-point, and kept them there too."], "on_the_method": {"known_error": "Twenty donors' levels were 0.13 eV from measured ones on average, but the eight deeper than 0.1 eV were 0.3 off and the worst 1.2."}}, "run_times": {"this_property": ["Our DFT code, r²SCAN single point (14 atoms, 48 k-points): 6 s on 4 vCPUs (AMD EPYC).", "Our DFT code, HSE06 single point with band energies (14 atoms, 45 k-points, bands at 2 k-points): 24 s on 16 vCPUs (Intel Xeon).", "Our DFT code, r²SCAN single point with band energies (14 atoms, 128 k-points, bands at 4 k-points): 11 s on 4 vCPUs (Intel Xeon).", "Our DFT code, r²SCAN DFPT Γ-point phonons, permittivity and Born charges with their ground state (14 atoms, 48 k-points, further k-points of its own for the field's response): 87 s on 4 vCPUs (AMD EPYC).", "pydefect, finite-size charge corrections, 14 runs: 2 to 4 s each on 4 vCPUs, summing to 38 s.", "Its runs, timed or not, include those on the perfect crystal, and the semilocal search for the defect's structures."]}}